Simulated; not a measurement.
{"formula": "(H3O)2MgZr2(SO4)6·2H2O", "space_group": "P1", "property": "vacancy", "of": {"defect": "Mg vacancy", "charge": 0}, "method": {"name": "r²SCAN+rVV10 supercell, relaxed in a fixed cell", "program": "dft", "known_error": "In 25 pure metals the vacancy's energy was 0.3 eV from the measured one on average and up to 1.1 eV off, and five vacancies other than O's in compounds with a gap were 0.2 to 1.1 eV too low; no alloy or metallic compound was checked, and of magnetic compounds only two oxides, whose O vacancies were 0.3 and 0.9 eV too high."}, "notes": ["Only the neutral defect was calculated, though in a crystal with a gap a charged one may cost less.", "The remaining notes are on the crystal's structure and ground state.", "The gap in r²SCAN+rVV10 is typically 20 to 30% too narrow, by our tests."], "caution": "The crystal's structure or ground state is in some doubt; see the notes after the results.", "structure": {"cell": {"a": 5.054, "b": 8.298, "c": 12.719, "alpha": 92.51, "beta": 91.53, "gamma": 95.56}, "sites": [["Mg", "1a", 0.0474, -0.0027, 0.0048], ["Zr", "1a", 0.1385, 0.4199, 0.9739], ["Zr", "1a", 0.6826, 0.1692, 0.6234], ["H", "1a", 0.033, 0.6349, 0.6283], ["H", "1a", 0.1089, 0.0767, 0.3485], ["H", "1a", 0.1308, 0.9337, 0.2545], ["H", "1a", 0.2632, 0.9079, 0.3727], ["H", "1a", 0.2867, 0.7082, 0.6849], ["H", "1a", 0.5182, 0.5108, 0.3904], ["H", "1a", 0.5516, 0.5944, 0.2773], ["H", "1a", 0.643, 0.4146, 0.2875], ["H", "1a", 0.5717, 0.8357, 0.9765], ["H", "1a", 0.716, 0.8261, 0.8719], ["S", "1a", 0.1869, 0.329, 0.4779], ["S", "1a", 0.2019, 0.0773, 0.8042], ["S", "1a", 0.1843, 0.6906, 0.1197], ["S", "1a", 0.5915, 0.216, 0.1075], ["S", "1a", 0.6512, 0.8656, 0.5147], ["S", "1a", 0.6362, 0.5135, 0.7993], ["O", "1a", 0.0263, 0.8309, 0.1196], ["O", "1a", 0.0071, 0.534, 0.1195], ["O", "1a", 0.1306, 0.1836, 0.8984], ["O", "1a", 0.1267, 0.2544, 0.373], ["O", "1a", 0.1125, 0.9552, 0.3296], ["O", "1a", 0.1807, 0.9169, 0.8455], ["O", "1a", 0.1601, 0.6135, 0.6827], ["O", "1a", 0.324, 0.4901, 0.4737], ["O", "1a", 0.3791, 0.7089, 0.2051], ["O", "1a", 0.4209, 0.0674, 0.0755], ["O", "1a", 0.3093, 0.6716, 0.013], ["O", "1a", 0.3612, 0.222, 0.5375], ["O", "1a", 0.4699, 0.1325, 0.7722], ["O", "1a", 0.4682, 0.3571, 0.0632], ["O", "1a", 0.4638, 0.8291, 0.4257], ["O", "1a", 0.6384, 0.5223, 0.3251], ["O", "1a", 0.3786, 0.4589, 0.8475], ["O", "1a", 0.6289, 0.2377, 0.2201], ["O", "1a", 0.5093, 0.9219, 0.6127], ["O", "1a", 0.6572, 0.6813, 0.7774], ["O", "1a", 0.716, 0.8898, 0.9388], ["O", "1a", 0.6794, 0.407, 0.7085], ["O", "1a", 0.8587, 0.2115, 0.0557], ["O", "1a", 0.8192, 0.0263, 0.4989], ["O", "1a", 0.8112, 0.7367, 0.533], ["O", "1a", 0.8375, 0.4831, 0.8859], ["O", "1a", 0.9434, 0.3339, 0.5409], ["O", "1a", 1.0085, 0.099, 0.7187]], "relaxed_in": "r²SCAN+rVV10", "starting_structure": "a calculated one from the Alexandria database"}, "values": {"formation_energy_with_its_atom_put_in_its_element_eV": null, "element_as": null, "change_of_net_moment_muB": null}, "ground_state": {"method": "r²SCAN+rVV10", "program": "dft", "energy_above_hull_meV_per_atom": 54, "magnetic_order": "none"}, "notes_on_the_results": {"notes": ["Its energy isn't settled. Of the 50 atoms over 5.0 Å away, it moves 10 by more than the 0.5 Å that is allowed. The largest such move is H's 1.60 Å, so the supercell may be too small for it, or the crystal unstable. With the atom put back, the supercell doesn't return to the crystal's state, but stays 0.21 eV above it. The electrons or holes that it frees crowd the bands of so small a supercell, which can make its energy far too high. In a supercell of 94 atoms that repeats every 9.3 Å, the calculation gave 4.82 eV for the vacancy, against hcp Mg (space group P6_3/mmc). That is after 3.41 eV was taken off, by an estimate, for electrons or holes that crowd the bands. Relaxed again without the vacancy, the supercell stays 0.21 eV above the undistorted crystal, so the vacancy is set against the undistorted one, with only 0.05 eV taken off for that. A lone vacancy's energy in this crystal may be very different, so nothing here counts as a value. A learned potential (PET-OMat) gave DFT its first guess. Four further starting structures for DFT had a new bond between two of the vacancy's anions. Those gave no clearly lower form.", "The remaining notes are on the crystal's structure and ground state.", "The crystal's relaxation moved far from the starting structure.", "Another structure of this formula, one from the Materials Project in space group P1 too but with its atoms arranged differently, lies 18 meV per atom below the crystal."]}, "run_times": {"this_property": ["The learned potential PET-OMat, relaxations of a supercell with a vacancy (93 atoms, 1 defect position): 9.9 min on 16 vCPUs (AMD EPYC).", "r²SCAN+rVV10 relaxation in a fixed cell, 15 runs (8 k-points): from 80 s (93 atoms, spin-polarised, 14 steps) to 9.2 min (93 atoms, spin-polarised, 34 steps) on 16 vCPUs, summing to 56 min.", "r²SCAN+rVV10 single point, 21 runs: from 23 s (93 atoms, 8 k-points, spin-polarised) to 2.3 min (93 atoms, 18 k-points, spin-polarised) on 16 vCPUs, summing to 20 min.", "Together these used 23 vCPU-hours.", "Its runs, timed or not, include those on the perfect crystal, but not any shared ones behind its element's energy."]}}